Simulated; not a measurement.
{"formula": "Zr4O", "space_group": "R-3", "property": "plasma frequency and Fermi velocity", "method": {"name": "r²SCAN", "program": "The DFT code and BoltzTraP2 26.3.1", "known_error": "In our tests on 28 metals, its plasma frequencies missed the measured ones by 13% in the median and were mostly too high, most of all in the magnets Fe and FeSn, at 1.7 and 2.6 times the measured."}, "notes": ["BoltzTraP2 interpolated the bands from 8120 irreducible k-points. The sums over the Fermi surface are at 300 K, without spin–orbit coupling. The plasma frequency is Drude's, unscreened. All electrons are taken to have one mean free path λ, which isn't calculated. Correlations that make electrons heavier are left out."], "structure": {"cell": {"a": 5.653, "c": 31.114}, "sites": [["Zr", "18f", 0.0011, 0.3302, 0.2076], ["Zr", "18f", 0.0016, 0.3427, 0.3747], ["O", "3a", 0, 0, 0], ["O", "6c", 0, 0, 0.25]], "relaxed_in": "r²SCAN", "starting_structure": "a calculated one from the Materials Project"}, "values": {"plasma_frequency_eV": 1.7, "rms_fermi_velocity_1e5_m_per_s": 2.55, "resistivity_times_mean_free_path_1e-16_ohm_m2": 46.4, "lowest_plasma_frequency_eV": 1.56, "highest_plasma_frequency_eV": 1.94, "resistivity_times_mean_free_path_along_best_axis_1e-16_ohm_m2": 34.8, "resistivity_times_mean_free_path_along_worst_axis_1e-16_ohm_m2": 55.6}, "ground_state": {"method": "r²SCAN", "program": "dft", "energy_above_hull_meV_per_atom": 0, "magnetic_order": "none"}, "notes_on_the_results": {"notes": ["The plasma frequency is 1.56 eV in the ab plane and 1.94 along c, with a root mean square of 1.70.", "The resistivity times λ is 55.6 × 10⁻¹⁶ Ω m² in the ab plane and 34.8 along c, with a harmonic mean of 46.4."]}, "run_times": {"this_property": ["r²SCAN single point with band energies, 17 runs (15 atoms, 196 k-points): from 8 s (bands at 46 k-points) to 1.8 min (bands at 1,353 k-points) on 16 vCPUs, summing to 14 min.", "BoltzTraP2, band interpolation and Boltzmann transport, 5 runs (15 atoms, 11 bands): from 3 s (46 irreducible k-points) to 54 s (2,738 irreducible k-points) on 4 vCPUs (Intel Xeon), summing to 71 s.", "BoltzTraP2, band interpolation and Boltzmann transport (15 atoms, 11 bands, 8,120 irreducible k-points): 3.3 min on 32 vCPUs (Intel Xeon).", "Together these used 5.7 vCPU-hours."]}}